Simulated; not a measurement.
{"formula": "CaMoO3", "space_group": "Pnma", "property": "pair of antisites", "of": {"defect": "Ca and Mo on each other's sites", "charge": 0}, "method": {"name": "r²SCAN+U (U = 2.7 eV on Mo) supercell, relaxed in a fixed cell", "program": "dft", "known_error": "It wasn't checked against measurement; in seven tests a larger cell changed it by up to 0.34 eV, and may change it by more where the two atoms aren't neighbours or leave their sites."}, "notes": ["Those differ slightly, which adds to the error of any difference between the runs, and can by itself fail a check.", "Two nearby atoms of unlike elements, from among Ca and Mo, were exchanged in an antiferromagnetic supercell of 80 atoms that repeats every 11.0 Å, and all atoms were relaxed in the fixed cell.", "Only the neutral defect was calculated, though in a crystal with a gap a charged one may cost less.", "The remaining notes are on the crystal's structure and ground state.", "A real form can lie above another if it is made at high pressure or temperature. DFT can also misrank two forms, as r²SCAN puts rutile above anatase, and hcp Co above bcc.", "The gap in r²SCAN+U may be too narrow, but a U on Mo or W can also open a gap in a crystal that is really a metal.", "r²SCAN+U can choose the wrong magnetic order, or give one to a crystal that really has none."], "caution": "Some of these results are doubtful; see the notes after them.", "values": {"energy_to_exchange_two_nearby_atoms_eV": 2.02}, "structure": {"cell": {"a": 5.666, "b": 7.728, "c": 5.479}, "sites": [["Ca", "4c", 0.054, 0.25, 0.4831], ["Mo", "4a", 0, 0, 0], ["O", "4c", 0.47, 0.25, 0.5969], ["O", "8d", 0.2102, 0.5517, 0.6932]], "relaxed_in": "r²SCAN+U (U = 2.7 eV on Mo)", "starting_structure": "a measured one from the Crystallography Open Database"}, "ground_state": {"method": "r²SCAN+U", "program": "dft", "energy_above_hull_meV_per_atom": 6, "magnetic_order": "antiferromagnetic", "kind_of_order_is_decided_in_this_method": false}, "notes_on_the_results": {"notes": ["The cheapest pair is Ca–Mo (3.18 Å), whose exchange takes 2.02 eV.", "The mean distance to the atoms that were nearest to each site goes from 2.44 to 2.36 Å with Mo on Ca's site (6 O, which end at 2.13 to 3.06 Å) and from 2.03 to 2.24 Å with Ca on Mo's site (6 O). The distances that shorten by 0.4 Å or more, to under 3.6 Å, are 1 Mo–O from 2.75 to 2.14 Å, 1 Mo–O from 3.96 to 3.54 Å and 1 O–O from 3.75 to 3.31 Å.", "The exchanged atoms' moments: Mo +1.8 μB, against +1.0 on its own site. Each is counted in a sphere whose size follows the atom's shortest bond, so part of a change can come from that. It has a net moment of 2.00 μB. The crystal's gap in r²SCAN+U is 1.26 eV, and the swap leaves no level deep in it, and no free electrons or holes. Its empty levels lie down to about 0.1 eV under the conduction band.", "With a U, electrons can settle in several states. Those beside the swap weren't fully searched, and no start moved an electron between atoms, so a lower state may have been missed.", "A learned potential (PET-OMat) gave DFT its first guesses. It also pushed the atoms around this pair to look for other minima, and the lowest that it reached in that way led DFT to a higher form. Also relaxed: Ca–Mo (3.44 Å) from its first guess, 0.19 eV higher; Ca–Mo (3.44 Å) from a pushed guess, 0.26 eV higher; Ca–Mo (3.18 Å) from a pushed guess, 0.29 eV higher; Ca–Mo (3.29 Å) from a pushed guess, 0.31 eV higher; Ca–Mo (3.29 Å) from its first guess, 0.51 eV higher.", "The remaining notes are on the crystal's structure and ground state.", "The crystal lies 6 meV per atom above another structure of this formula, one from the Materials Project in space group P2_1/c, which starts out like this one and relaxes to a lower minimum.", "Against the structure on which the magnetic orders were first compared, the lowest one's relaxation strains the crystal by up to 2.0% and shifts atoms by up to 0.06 Å."]}, "run_times": {"this_property": ["The learned potential PET-OMat, relaxations of a supercell with an antisite pair (80 atoms, 3 defect positions): 65 s on 16 vCPUs (AMD EPYC).", "r²SCAN+U relaxation in a fixed cell, 7 runs (80 atoms, 8 k-points, spin-polarised): from 1.8 min (5 steps) to 8.5 min (9 steps) on 16 vCPUs (AMD EPYC), summing to 35 min.", "r²SCAN+U single point, 6 runs (spin-polarised): from 11 s (20 atoms, 64 k-points) to 3.4 min (80 atoms, 8 k-points) on 16 vCPUs (AMD EPYC), summing to 11 min.", "r²SCAN+U single point (20 atoms, 32 k-points, spin-polarised): 15 s on 4 vCPUs (AMD EPYC).", "r²SCAN+U single point, 2 runs (80 atoms, 8 k-points, spin-polarised): 5.4 to 15 min each on 16 vCPUs (AMD EPYC).", "Together these used 18 vCPU-hours.", "Its runs, timed or not, include those on the perfect crystal."]}}